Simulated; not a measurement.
{"step": "Al(N(CH3)2)2* + NiCl2* → Al(N(CH3)2)2Cl* + NiCl*", "face": "NiAl(100)", "about": "Part of a network of reactions for the thermal atomic layer deposition of NiAl on itself. The slab was cut from the crystal at rev-vdW-DF2's lattice (a = 2.881 Å), and is 8.6 Å thick, with its lowest 57% of atoms held and Al outermost. In rev-vdW-DF2 its surface energy is 26% above that of the lowest face that was tried, (110), at chemical potentials midway between those of the film's equilibria with its two neighbouring solids. In rev-vdW-DF2's tests of this slab with Cl, CO and an adatom, a finer k-mesh than the energies' moved an energy of adsorption by up to 0.02 eV (1.4%), a wider cell (where the site was the same) by 0.007 eV (0.4%), and more held layers by 0.03 eV (1.9%), where the percentages are of those energies' mean size.", "method": "Plane-wave PAW DFT in our DFT code. rev-vdW-DF2 made the structures and vibrations, from starts that learned potentials proposed, and r²SCAN+rVV10, optB88-vdW and RPBE are single points on those structures. optB88-vdW is close kin to rev-vdW-DF2, so their agreement shows little, and RPBE has no dispersion, so it binds large fragments too weakly. A star marks what is adsorbed. Each fragment is alone in its cell on a clean face, where a film that grows is crowded and rough. Energies are electronic, with no zero-point energy unless they say so. The slab is Al72Ni54, with its lowest 72 atoms held, in a cell of 1.49 nm² by 27.5 Å, with a dipole correction. Its k-mesh is 2×2 shifted for structures and 3×3 shifted for energies, which are extrapolated from a Gaussian smearing of 0.2 eV. Each energy had a search for lower electronic states. rev-vdW-DF2's also tested for a magnet, and the other methods have spin only where it found one. Wavenumbers are with the slab held still, so by the reduced mass the stretch of a bond to one of its atoms is too low, by up to about half where that atom is much the lighter. Reactants and products are each at their lowest found, and apart, from runs that aren't among those timed here. For a metal complex that any cycle doses, a whole silane, H2, O2, O3 and N2O, that is only among the forms in which it lands from the gas. Atoms count as bonded within 1.22 times the sum of their covalent radii plus 0.1 Å, and hollows of different stacking aren't told apart.", "search": "The learned potential PET-MAD began 18 scans and 40 guesses with the bonds half made, and refined the lowest, which it also tried at 24 other places. Another learned potential climbed from 32 copies of the lowest tops. DFT tried 3 of the lowest paths, and a lower one may exist. Moves between sites and conformers are taken to be faster than the step. One calculator jumped between all these structures, which is the likely cause of any warning on its trajectory's energy.", "known_errors": ["Against 15 barriers of small molecules on Ru, Rh, Ir and NiAl, derived from measurements (three are those of functionals that match molecular beams, one of them RPBE), the mean absolute error was 0.41 eV (46% of the mean size) in rev-vdW-DF2, 0.50 (55%) in r²SCAN+rVV10, 0.35 (39%) in optB88-vdW and 0.16 (18%) in RPBE. On average rev-vdW-DF2 put the 7 from the gas 0.56 eV (77%) too low, the 5 splittings on the surface 0.29 eV (31%) too low and the 3 recombinations 0.28 eV (22%) too high. In rev-vdW-DF2, 29 differences between them of over 0.2 eV (0.87 on average) were 58% off, and 86% had the right sign. So rev-vdW-DF2 missed our pass mark (0.2 eV and 25%, with differences under 50% off and 85% right in sign). RPBE met it. Trends between faces are barely tested. No measured case had a halogen, a precursor or a large ligand, or was on Mo or a silicide.", "In all 26 whole reactions that were checked against tabulated enthalpies (of metal halides, carbonyls and RuO₄), all four methods put the way from the gaseous precursor to the film too far uphill, by a mean 1.6 to 1.9 eV a molecule (47% to 57% of the mean size). Their spread doesn't show this error, and how it's shared among the steps is unknown.", "A random 162 steps were searched again on PET-MAD alone, about three times as hard and from another seed. In rev-vdW-DF2 its top was over 0.1 eV lower (about 14% of a typical barrier) in 24, and that much higher in 11. Only 10 of the lower ones were converged saddles that lead to the products, and those were at most 0.5 eV lower.", "As a test of the program alone, VASP made r²SCAN+rVV10 single points on the same structures for 1099 steps of smaller fragments without spin. Its barriers differed from our DFT code's by a mean 0.004 eV (0.6% of their mean size), and by at most 0.03."], "outcome": "The top is a saddle that was converged on DFT's forces, with a negative curvature along its mode. DFT relaxations from its two sides gave the structures before and after it. Those could stop at 0.05 eV/Å, so either may be a shelf and no true minimum. It's the highest point of a path of several stages, not all of which DFT followed.", "top_above_the_reactants_eV": {"r²SCAN+rVV10": 0.7, "optB88-vdW": 0.64, "RPBE": 0.6}, "reaction_energy_eV": {"rev-vdW-DF2": -0.32, "r²SCAN+rVV10": -0.23, "optB88-vdW": -0.43, "RPBE": -0.32, "range": "0.20 eV, 62% of their mean size (0.20 eV without RPBE)", "signs": "agree"}, "rates": {"about": "By transition-state theory, at kT/h over the highest in free energy of the top and the two sides, with no tunnelling, diffusion or count of equivalent paths. Where two fragments meet, a constant is per site, and is to be multiplied by both coverages. The adsorbate's atoms vibrate harmonically on a rigid slab, with imaginary modes and those under 50 cm⁻¹ raised to that, which understates the entropy of what is loosely bound.", "°C": [200, 300, 400], "forward": {"rev-vdW-DF2_zero_point_change_to_the_top_eV": -0.04, "rev-vdW-DF2_prefactor_over_the_top_at_300_°C_per_s": "5.1e+13", "log10_rate_constant_per_s": {"rev-vdW-DF2": [6.7, 8.0, 8.9], "r²SCAN+rVV10": [6.6, 7.9, 8.8], "optB88-vdW": [7.3, 8.4, 9.3], "RPBE": [7.7, 8.8, 9.5], "range": [1.1, 0.9, 0.7], "range_without_RPBE": [0.7, 0.5, 0.5]}}, "backward": {"rev-vdW-DF2_zero_point_change_to_the_top_eV": -0.05, "rev-vdW-DF2_prefactor_over_the_top_at_300_°C_per_s": "6.4e+13", "log10_rate_constant_per_s": {"rev-vdW-DF2": [3.5, 5.4, 6.7], "r²SCAN+rVV10": [4.4, 6.1, 7.3], "optB88-vdW": [2.9, 4.9, 6.3], "RPBE": [4.6, 6.2, 7.4], "range": [1.7, 1.3, 1.1], "range_without_RPBE": [1.5, 1.2, 1.0]}}}, "in_rev-vdW-DF2": {"apart": {"Al(N(CH3)2)2*": "Al to 4 Al and 1 Ni; N to 1 Al (×2)", "NiCl2*": "Ni to 4 Al and 1 Ni; Cl to 1 Al (×2)", "Al(N(CH3)2)2Cl*": "Al to 3 Al; N to 1 Al (×2)", "NiCl*": "Ni to 4 Al and 1 Ni; Cl to 1 Al"}, "along_the_path": {"before": {"eV_against_the_top_on_the_structures_mesh": -0.17, "parting_Ni20–Cl22_Å": 2.33, "forming_Al1–Cl22_Å": 5.05, "bonded": "Al to 4 Al; N to 1 Al; Ni to 4 Al and 1 Ni; Cl to 1 Al (×2)"}, "top": {"eV_against_the_top_on_the_structures_mesh": 0.0, "parting_Ni20–Cl22_Å": 2.37, "forming_Al1–Cl22_Å": 3.16, "bonded": "Al to 1 Al; N to 1 Al; Ni to 4 Al and 1 Ni; Cl to 1 Al (×2)"}, "after": {"eV_against_the_top_on_the_structures_mesh": -0.21, "parting_Ni20–Cl22_Å": 2.39, "forming_Al1–Cl22_Å": 2.28, "bonded": "Al to 1 Al; N to 1 Al; Ni to 4 Al and 1 Ni; Cl to 1 Al"}}, "at_the_top": {"bonds_to_the_slab_Å": {"Al1–Al(s)": [2.55], "N15–Al(s)": [2.02], "Ni20–Al(s)": [2.34, 2.37, 2.42, 2.48], "Ni20–Ni(s)": [2.67], "Cl21–Al(s)": [2.29], "Cl22–Al(s)": [2.38]}, "own_bonds_Å": {"Al1–N6": 1.8, "C2–N6": 1.46, "N6–C7": 1.45, "Al1–N15": 2.03, "C11–N15": 1.49, "N15–C16": 1.49, "Al1–Ni20": 2.6, "Ni20–Cl21": 2.39, "Ni20–Cl22": 2.37}, "bader_charge_e": -2.95, "bader_charges_e": {"Al1": 1.36, "C2": 0.35, "N6": -1.41, "C7": 0.35, "C11": 0.27, "N15": -1.48, "C16": 0.27, "Ni20": -1.12, "Cl21": -0.75, "Cl22": -0.74}, "work_function_eV": {"clean": 4.24, "with_it": 4.09}, "d_band_centre_of_the_bonded_atoms_when_clean_eV": -1.97, "largest_move_of_a_slab_atom_Å": 0.16, "wavenumbers_cm-1": "38i 42 62 72 73 81 102 114 124 125 142 157 167 175 191 196 207 228 239 242 256 267 280 284 313 329 381 467 484 629 869 966 995 1056 1069 1070 1075 1121 1134 1145 1185 1253 1373 1397 1401 1404 1414 1421 1424 1427 1435 1446 1450 1467 2849 2862 2875 2879 2891 2892 2941 2958 2967 2972 2980 2998", "structure_Å": "Al1 0.00 0.00 2.37; C2 -1.00 -0.64 4.98; H3 -0.69 -0.26 5.98; H4 -1.82 0.00 4.62; H5 -1.40 -1.66 5.12; N6 0.13 -0.62 4.06; C7 1.19 -1.51 4.49; H8 2.01 -1.55 3.75; H9 1.63 -1.18 5.46; H10 0.82 -2.54 4.63; C11 0.82 2.71 2.85; H12 1.54 3.54 2.79; H13 -0.13 3.05 2.39; H14 0.62 2.48 3.91; N15 1.34 1.51 2.14; C16 2.60 1.15 2.85; H17 2.41 0.98 3.92; H18 3.35 1.95 2.73; H19 3.03 0.22 2.43; Ni20 -2.33 -0.26 1.25; Cl21 -2.62 -2.36 2.34; Cl22 -2.61 1.78 2.43; Al(s) -0.44 -0.35 -0.12; Al(s) 1.55 1.73 0.15; Ni(s) -2.50 -0.29 -1.42; Al(s) -2.44 1.78 0.05; Al(s) -4.49 -0.29 0.03; Al(s) -2.47 -2.35 0.05"}}, "notes": ["Whatever has over nine atoms other than H is in a wider cell than the rest. Each energy is taken against its own cell's clean slab."], "run_times": ["a search for a fragment's poses with the learned potential PET-MAD (145 atoms): 941 s on 16 vCPUs (AMD EPYC).", "a search for a step's saddles with the learned potential PET-MAD (148 atoms): 2,247 s on 16 vCPUs (AMD EPYC).", "rev-vdW-DF2 search for a saddle and its ends in our DFT code, with the learned potential PET-MAD choosing the steps (148 atoms): 4,536 s on 16 vCPUs (AMD EPYC).", "rev-vdW-DF2 relaxation of a slab in our DFT code (126 atoms): 69 s on 16 vCPUs (Intel Xeon).", "rev-vdW-DF2 single point on a slab in our DFT code, with a search for lower electronic states, 2 runs (126 atoms): 41 to 721 s each on 16 vCPUs (AMD EPYC).", "r²SCAN+rVV10 single point on a slab in our DFT code, with a search for lower electronic states, 2 runs (126 to 148 atoms): 299 to 311 s each on 16 vCPUs (AMD EPYC, Intel Xeon).", "optB88-vdW single point on a slab in our DFT code, with a search for lower electronic states, 2 runs (126 to 148 atoms): 185 to 259 s each on 16 vCPUs (Intel Xeon).", "RPBE single point on a slab in our DFT code, with a search for lower electronic states, 2 runs (126 to 148 atoms): 95 to 196 s each on 16 vCPUs (Intel Xeon).", "searches for saddles and their ends with a learned potential, and not DFT (148 atoms): 38 s on one shared H100.", "a run of our DFT code that needed more memory (148 atoms): 614 s on 16 vCPUs (AMD EPYC).", "rev-vdW-DF2 single point on a slab in our DFT code, with a search for lower electronic states (148 atoms): 437 s on 32 vCPUs (AMD EPYC).", "rev-vdW-DF2 force constants of an adsorbate by finite differences in our DFT code, 4 runs (148 atoms): 892 to 1,415 s each on 16 vCPUs (AMD EPYC)."]}